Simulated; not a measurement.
{"formula": "Co2GeF8", "space_group": "P-1", "property": "Bader charges", "method": {"name": "r²SCAN+U (U = 2.3 eV on Co), with Bader's analysis of the density", "program": "our DFT code", "known_error": "In our tests on over 100 crystals, our DFT code's and VASP's mean charges of an element differed by 0.01 e in the median, and by about 0.3 e at most, in perchlorates, where our DFT code's match a calculation with all the electrons."}, "notes": ["A Bader charge is not an oxidation state: in a salt it's usually smaller, and in an alloy it also counts how the atoms share the space.", "Our own script averages the atoms' charges, and gives any maximum of the density on a bond between two like atoms of a non-metal or metalloid to those atoms.", "The remaining notes are on the crystal's structure and ground state.", "The crystal's structure is within 0.1 Å of space group C2/m.", "In our tests on five chlorides and bromides, the gap in r²SCAN with a U was up to 1.5 eV too narrow. We have tested no fluoride, whose gap may be several eV too narrow.", "r²SCAN+U can choose the wrong magnetic order, or give one to a crystal that really has none.", "With a U, an order of the d orbitals can distort a crystal far more than it really does."], "structure": {"cell": {"a": 4.255, "b": 5.566, "c": 5.596, "alpha": 73.04, "beta": 88.71, "gamma": 88.12}, "sites": [["Co", "2i", 0.2553, 0.3744, 0.3792], ["Ge", "1a", 0, 0, 0], ["F", "2i", 0.2205, 0.0938, 0.7097], ["F", "2i", 0.2275, 0.7107, 0.0979], ["F", "2i", 0.2562, 0.6003, 0.604], ["F", "2i", 0.2591, 0.1576, 0.1504]], "relaxed_in": "r²SCAN+U (U = 2.3 eV on Co)", "starting_structure": "a calculated one from the Alexandria database"}, "values": {"mean_charges_e": {"Co": 1.58, "Ge": 2.83, "F": -0.75}, "mean_basin_volumes_Å3": {"Co": 9.5, "Ge": 5.4, "F": 12.8}}, "ground_state": {"method": "r²SCAN+U", "program": "our DFT code", "energy_above_hull_meV_per_atom": 68, "magnetic_order": "antiferromagnetic"}, "notes_on_the_results": {"notes": ["The remaining notes are on the crystal's structure and ground state.", "The crystal's relaxation began in space group C2/m with 11 atoms in the primitive cell, and didn't keep that symmetry."]}, "run_times": {"this_property": ["Our DFT code, r²SCAN+U single point with Bader charges (22 atoms, 168 k-points, spin-polarised): 61 s on 16 vCPUs (AMD EPYC)."]}}